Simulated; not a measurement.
{"formula": "C8H10N4NiO6", "space_group": "P2_1/c", "property": "refractive index and optical absorption", "method": {"name": "r²SCAN+rVV10 by independent particles, moved to HSE06's gap, without excitons, local fields, phonons or spin–orbit coupling", "program": "dft", "known_error": "We have no test on magnets, and in our tests on 54 other crystals with direct gaps over 1.2 eV, it missed the refractive index measured below the gap by 3% on average."}, "notes": ["In a magnet one shift for all transitions is crude, and those within an ion's own shell, which colour many such crystals, are missing.", "The onsets share the error of HSE06's gap. In our tests on 44 magnetic insulators of 3d metals, HSE06 missed the measured gap, mostly an edge of absorption, by 0.7 eV on average, and was usually too wide.", "The remaining notes are on the crystal's structure and ground state.", "Without a U, the gap in r²SCAN+rVV10 of a compound with moments on an open d shell can be several times too narrow.", "r²SCAN+rVV10 can choose the wrong magnetic order, or give one to a crystal that really has none."], "caution": "Some of these results are doubtful; see the notes after them.", "values": {"refractive_index_at_long_wavelengths": 1.68, "electronic_permittivity": 2.81, "refractive_index_at_589_nm": 1.7, "refractive_index_at_589_nm_by_polarisation": {"at 23° from c": 1.47, "along b": 1.79, "at 31° from a": 1.82}, "birefringence_at_long_wavelengths": 0.317, "birefringence_at_589_nm": 0.341, "abbe_number": 39, "onset_of_direct_absorption_at_1_per_μm_eV": 5.51, "onset_above_band_gap_eV": 0.45, "onset_of_direct_absorption_at_10_per_μm_eV": 5.64, "direct_absorption_at_589_nm_per_μm": 0, "efficiency_of_an_ideal_solar_cell_0.5_μm_thick_by_direct_absorption_percent": 0.0}, "structure": {"cell": {"a": 6.392, "b": 12.253, "c": 6.97, "beta": 97.65}, "sites": [["Ni", "2a", 0, 0, 0], ["C", "4e", 0.0272, 0.2314, 0.982], ["C", "4e", 0.1849, 0.7039, 0.6139], ["C", "4e", 0.3518, 0.7358, 0.2029], ["C", "4e", 0.4346, 0.5898, 0.7096], ["O", "4e", 0.0875, 0.1703, 0.5014], ["O", "4e", 0.1049, 0.5134, 0.2294], ["O", "4e", 0.143, 0.1514, 0.0432], ["N", "4e", 0.2405, 0.5951, 0.6198], ["N", "4e", 0.4935, 0.1908, 0.7384], ["H", "4e", 0.027, 0.5715, 0.1512], ["H", "4e", 0.0799, 0.0545, 0.6565], ["H", "4e", 0.3696, 0.6498, 0.2304], ["H", "4e", 0.3493, 0.2067, 0.6602], ["H", "4e", 0.4695, 0.0178, 0.7637]], "relaxed_in": "r²SCAN+rVV10", "starting_structure": "a measured one from the Crystallography Open Database"}, "ground_state": {"method": "r²SCAN+rVV10", "program": "dft", "energy_above_hull_meV_per_atom": 123, "magnetic_order": "antiferromagnetic", "kind_of_order_is_decided_in_this_method": false}, "notes_on_the_results": {"notes": ["Every transition is moved up by 1.71 eV, which makes the least direct gap 5.07 eV, as in HSE06. That is also its band gap, to within 0.02 eV.", "The transition across r²SCAN+rVV10's least direct gap, at Γ, is forbidden or nearly so: its Kane energy 2|p|²/m is under 0.01 eV. The first transition at that point whose mean Kane energy is 1 eV or more lies 1.01 eV higher.", "Direct absorption that is under 1 per μm, but can still matter in a thick piece, begins at the least direct gap of 5.07 eV.", "Some polarisation reaches 1 per μm at 5.27 eV, but from 5.31 to 5.50 eV none does, and only at 5.65 eV do they all. The first polarisation lies at 21° from c and the last at 30° from c, 10° apart. In between, the strongest absorption falls back to 0.46 per μm, at 5.46 eV.", "Up to 12 eV, the mean ε₂, smoothed by 0.1 eV, has 5 peaks, of which the lowest in energy and the most prominent are 3.0 at 6.6 eV, 3.4 at 7.5 eV, 2.9 at 7.9 eV and 1.8 at 9.0 eV.", "A weaker band lies below the main absorption, and the onset at 1 per μm may be either's.", "The remaining notes are on the crystal's structure and ground state.", "Its volume ends 6% smaller than in the measured structure from which it began. The calculation leaves out thermal and zero-point expansion.", "The magnetic order is undecided, since the lowest states are too close to rank with confidence.", "The gap depends on the order: in r²SCAN+rVV10 and on the same k-points, another state, with a net moment of 2.0 μB per formula unit, has a gap that is 0.10 eV narrower."]}, "run_times": {"this_property": ["HSE06 single point with band energies (58 atoms, 12 k-points, bands at 6 k-points, spin-polarised): 96 s on 16 vCPUs (Intel Xeon).", "r²SCAN+rVV10 single point with independent-particle optics (58 atoms, 72 k-points, 261 bands, k·p interpolation between the k-points, spin-polarised): 3.3 min on 16 vCPUs (Intel Xeon).", "r²SCAN+rVV10 single point with independent-particle optics (58 atoms, 72 k-points, 1 k-point for the optics, 90 empty bands, spin-polarised): 2.7 min on 16 vCPUs (Intel Xeon).", "Together these used 2.0 vCPU-hours."]}}